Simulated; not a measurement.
{"formula": "BaSrAsBr", "space_group": "R3m", "property": "orbital make-up of the electronic states", "method": {"name": "r²SCAN+rVV10, with Löwdin's projections of the states", "program": "our DFT code", "known_error": "In our tests on 61 crystals, our DFT code and VASP agreed within 0.05 eV on a centre and 1 point on a share nine times in ten, but another choice of orbitals often changes a share by 10 to 60% of itself, and typically moves a centre by 0.1 eV, or by 0.3 for an early metal's d and 0.7 for a metal's p."}, "notes": ["Our DFT code projects the states on free atoms' orbitals, made orthogonal by Löwdin's method, and our own script averages over energy, so counts and shares are approximate.", "A shell's centre is the mean energy of the middle 80% of its filled states, over all its element's atoms, and its marks are the means around their 10% and 90% points. Its count includes its share of the bonds, so a formally empty shell has one too.", "Energies are from the valence-band top, and states are counted down to −17 eV. A shell may have gaps between its marks, so its centre is a mean and needn't be a level. Weight in a distant band can pull a mark far out, and the centre too.", "The shares of the highest filled and the lowest empty state are means over any states that are degenerate with them. Those within 0.3 eV can differ, since a flatter band nearby can outweigh that state.", "The rest of the states lies in shells that aren't named, such as most elements' outer s, or in no orbital, as between the atoms. Most metals' empty p shells aren't projected on, so their neighbours' counts and shares take in part of that weight.", "The empty d shells of Ba and Sr are projected on for the shares, and not for the counts.", "The d shells of Ba and Sr are wide enough to take in part of the neighbours' states, so their weight in the filled states can be too high.", "These states are calculated without spin–orbit coupling, which would split Ba 5p and Br 4p.", "The remaining notes are on the crystal's structure and ground state.", "The gap in r²SCAN+rVV10 is typically 20 to 30% too narrow, by our tests."], "structure": {"cell": {"a": 4.64, "c": 22.678}, "sites": [["Ba", "3a", 0, 0, 0], ["Sr", "3a", 0, 0, 0.4782], ["As", "3a", 0, 0, 0.7435], ["Br", "3a", 0, 0, 0.2346]], "relaxed_in": "r²SCAN+rVV10", "starting_structure": "a calculated one from the Alexandria database"}, "values": {"filled_shells": {"Ba 5p": {"electrons_per_atom": 6.0, "centre_eV": -12.88, "lower_mark_eV": -13.0, "upper_mark_eV": -12.5}, "As 4s": {"electrons_per_atom": 1.8, "centre_eV": -8.44, "lower_mark_eV": -9.0, "upper_mark_eV": -8.4}, "As 4p": {"electrons_per_atom": 5.0, "centre_eV": -0.45, "lower_mark_eV": -1.0, "upper_mark_eV": -0.1}, "Br 4p": {"electrons_per_atom": 5.8, "centre_eV": -4.3, "lower_mark_eV": -4.6, "upper_mark_eV": -4.1}}, "shares_within_0.3_eV_of_the_valence_band_top_percent": {"As 4p": 70, "Ba 5d": 14, "Sr 4d": 12, "Br 4p": 1, "the rest": 3}, "shares_within_0.3_eV_of_the_conduction_band_bottom_percent": {"Ba 5d": 55, "Sr 4d": 39, "As 4p": 2, "Br 4p": 1, "the rest": 4}, "shares_of_the_highest_filled_state_percent": {"As 4p": 69, "Ba 5d": 14, "Sr 4d": 13, "Br 4p": 3, "the rest": 1}, "shares_of_the_lowest_empty_state_percent": {"Ba 5d": 55, "Sr 4d": 41, "As 4p": 1, "the rest": 3}}, "ground_state": {"method": "r²SCAN+rVV10", "program": "our DFT code", "energy_above_hull_meV_per_atom": 7, "magnetic_order": "none"}, "notes_on_the_results": {"notes": ["The highest energy at which Ba 5p holds most of the states is −12.67 eV, and the next band begins 4.00 eV above that."]}, "run_times": {"this_property": ["Our DFT code, r²SCAN+rVV10 single point with density of states, 2 runs (4 atoms, 7×7×7 k-mesh, 14×14×14 k-mesh for the density of states): 10 to 25 s each on 16 vCPUs.", "Of these, the runs added for the analysis of the shells (methods run: r²SCAN+rVV10) used 2.7 vCPU-minutes.", "Of these, the runs added for the analysis of the band edges (methods run: r²SCAN+rVV10) used 6.7 vCPU-minutes.", "A calculation may also rest on runs that weren't added for it."]}}